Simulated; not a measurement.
{"formula": "Cr2Te2IBr", "space_group": "Pmm2", "property": "one free layer's structure and bands, and the energy to peel it off the crystal", "method": {"name": "r²SCAN+rVV10", "program": "dft", "known_error": "Layers with moments or a Hubbard U are all but untested against measurement, and in our tests of r²SCAN+rVV10 on others its exfoliation energies lay within the wide scatter of measurements for three crystals and 35% under the one measurement for a fourth, and of gapless layers only graphene has been compared, whose work function it put 0.3 eV too low."}, "notes": ["The layer is polar, so its work functions are for its lower face and then its upper one, by the heights in its structure.", "The layer's values leave out spin–orbit coupling.", "The free layer keeps the order of spins that it has within the crystal, and no other was tried.", "Without a Hubbard U, r²SCAN can turn an insulating oxide or halide with moments into a metal, so the real layer may have a gap.", "The shortest contact between the crystal's layers is I–Br.", "The layer was relaxed with about 14 Å of vacuum between its images, keeping its symmetry, and wasn't tested for distortions or unstable vibrations. Its cell is converged to about 0.3% by its stress, with any steps made between relaxations in fixed cells.", "The space group and the ground state are the bulk crystal's, as are the sizes of the errors in the later notes, though their warnings about the method hold for the layer too.", "The remaining notes are on the crystal's structure and ground state.", "Without a U, r²SCAN+rVV10 can turn an insulating oxide or halide with moments into a metal.", "r²SCAN+rVV10 can give a metal moments that are too large, or that the real one lacks, and can choose the wrong order.", "r²SCAN's large moments on Cr made several metals' volumes over 5% too large in our tests."], "caution": "Some of these results are doubtful; see the notes after them.", "values": {"exfoliation_energy_meV_per_Å2": 16.7, "exfoliation_energy_meV_per_atom": 58, "layer_band_gap_eV": 0.0, "layer_states_at_fermi_level_per_eV_per_atom": 0.17, "layer_band_overlap_eV": 0.34, "layer_work_function_eV": [5.82, 5.47], "layer_step_in_vacuum_level_eV": 0.35, "layer_magnetic_order": "ferromagnetic", "layer_net_moment_μB_per_formula_unit": 6.09, "layer_thickness_between_outermost_nuclei_Å": 6.02, "layer_strain_when_freed_percent": {"least": -0.4, "greatest": -0.3}, "layer_spacing_in_the_crystal_Å": 8.09, "shortest_contact_between_layers_Å": 3.96}, "structure": {"free_layer": {"layer_group_in_its_standard_setting": "pmm2", "cell": {"a": 3.816, "b": 5.447, "gamma": 90.0}, "columns": ["element", "x", "y", "height_Å", "moment_within_its_sphere_μB"], "atoms": [["Cr", 0.0, 0.0, -1.317, 3.08], ["Cr", 0.5, 0.5, 1.071, 3.13], ["Te", 0.0, 0.5, -0.858, -0.2], ["Te", 0.5, 0.0, 0.622, -0.21], ["I", 0.0, 0.5, 3.01, -0.03], ["Br", 0.5, 0.0, -3.01, -0.01]], "relaxed_in": "r²SCAN+rVV10"}, "bulk_crystal": {"cell": {"a": 3.829, "b": 5.47, "c": 8.085}, "sites": [["Cr", "1a", 0, 0, 0], ["Cr", "1d", 0.5, 0.5, 0.2906], ["Te", "1b", 0, 0.5, 0.0525], ["Te", "1c", 0.5, 0, 0.2393], ["I", "1b", 0, 0.5, 0.5278], ["Br", "1c", 0.5, 0, 0.7911]], "relaxed_in": "r²SCAN+rVV10", "starting_structure": "a calculated one, made by putting other elements into a structure from the Materials Project or the Crystallography Open Database and relaxing it with the learned potential PET-OMat"}}, "ground_state": {"method": "r²SCAN+rVV10", "program": "dft", "energy_above_hull_meV_per_atom": 24, "magnetic_order": "ferromagnetic", "kind_of_order_is_decided_in_this_method": false}, "notes_on_the_results": {"notes": ["The layer's bands overlap only slightly, and the method makes gaps too narrow, so the real layer may have one.", "The remaining notes are on the crystal's structure and ground state.", "The crystal's relaxation moved far from the starting structure.", "The magnetic order is undecided, since the lowest states are too close to rank with confidence."]}, "run_times": {"this_property": ["r²SCAN+rVV10 single point, 5 runs (6 atoms, spin-polarised): from 16 s (150 k-points, cell with vacuum) to 55 s (1,350 k-points) on 16 vCPUs (AMD EPYC), summing to 3.0 min.", "r²SCAN+rVV10 relaxation in a fixed cell, 4 runs (6 atoms, 150 k-points, spin-polarised, cell with vacuum): from 24 s (5 steps) to 29 s (4 steps) on 16 vCPUs (AMD EPYC), summing to 1.8 min.", "r²SCAN+rVV10 single point with band energies, 3 runs (6 atoms, 150 k-points, spin-polarised, cell with vacuum): from 24 s (bands at 28 k-points) to 34 s (bands at 140 k-points) on 16 vCPUs (AMD EPYC), summing to 82 s.", "Together these used 99 vCPU-minutes."]}}